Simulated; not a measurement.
{"formula": "MgSc2F8", "space_group": "C2/m", "property": "electronic permittivity and Born charges", "method": {"name": "HSE06 perturbation theory, with the ions held, on the structure from r²SCAN", "program": "dft", "known_error": "In our tests of HSE06 on 19 crystals without moments, the electronic permittivity was typically 2% from the measured one, and at worst 35% too low."}, "notes": ["The indices and the reflectance, at normal incidence, hold well below the gap and above the vibrations, and the polarisability is by Clausius and Mossotti's relation. A single permittivity is a mean over directions, and the single index and the reflectance follow from the mean electronic permittivity. The principal indices are listed lowest first, and the birefringence is their spread.", "Tensors have x along a and y in the plane of a and b, and a Born tensor is that of the atom at its site's listed position, with a row for each direction of the field. An element's sites are numbered in the structure's order.", "The structure's stability wasn't tested in HSE06.", "The remaining notes are on the crystal's structure and ground state.", "The gap of a halide in r²SCAN is typically 25 to 35% too narrow, by our tests."], "structure": {"cell": {"a": 8.564, "b": 6.492, "c": 4.845, "beta": 105.91}, "sites": [["Mg", "2a", 0, 0, 0], ["Sc", "4i", 0.3207, 0, 0.5758], ["F", "4i", 0.1513, 0, 0.776], ["F", "4i", 0.4321, 0, 0.2431], ["F", "8j", 0.146, 0.1954, 0.2801]], "relaxed_in": "r²SCAN", "starting_structure": "a calculated one from the Alexandria database"}, "values": {"electronic_permittivity": 2.24, "refractive_index": 1.5, "principal_refractive_indices": [1.458, 1.5, 1.535], "birefringence": 0.077, "reflectance_below_the_gap": 0.04, "electronic_polarisability_Å3_per_formula_unit": 9.06, "electronic_permittivity_tensor": [[2.35, 0, -0.04], [0, 2.25, 0], [-0.04, 0, 2.13]], "born_charges_e": [{"site": "Mg", "mean": 2.25, "tensor": [[2.35, 0, 0.01], [0, 2.01, 0], [0.06, 0, 2.38]]}, {"site": "Sc", "mean": 3.51, "tensor": [[3.91, 0, -0.2], [0, 3.64, 0], [-0.22, 0, 2.97]]}, {"site": "F1", "mean": -1.15, "tensor": [[-1.64, 0, 0.5], [0, -0.76, 0], [0.51, 0, -1.05]]}, {"site": "F2", "mean": -1.17, "tensor": [[-1.7, 0, 0.16], [0, -0.69, 0], [0.13, 0, -1.12]]}, {"site": "F3", "mean": -1.16, "tensor": [[-0.87, 0.13, -0.23], [0.1, -1.6, -0.09], [-0.22, -0.07, -1.0]]}]}, "ground_state": {"method": "r²SCAN", "program": "dft", "energy_above_hull_meV_per_atom": 30, "magnetic_order": "none"}, "run_times": {"this_property": ["HSE06 single point (11 atoms, 24 k-points): 10 s on 16 vCPUs (Intel Xeon).", "HSE06 DFPT permittivity and Born charges with their ground state (11 atoms, 24 k-points, further k-points of its own for the field's response): 28 s on 16 vCPUs (Intel Xeon).", "Together these used 10 vCPU-minutes."]}}